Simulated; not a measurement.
{"formula": "Ca2Mg(PO4)2·2H2O", "space_group": "P-1", "property": "point defect", "of": {"defect": "V on Mg's site"}, "method": {"name": "r²SCAN supercell at one k-point, searched from several starting structures in PBEsol, relaxed in VASP, given its energies by single points in our DFT code, corrected for its size, and set against HSE06's band edges", "program": "VASP 6.6.1 for the supercells' structures, with our DFT code for their energies, our DFT code for the band edges and the permittivity, and pydefect 0.10.1 for the correction", "known_error": "Twenty-nine levels of Ti to Cu, nearly all in tetrahedral semiconductors, were 0.2 eV from measured ones on average, but both in gaps of over 3.5 eV were 0.8 too high; formation energies were 0.5 eV off for Schottky and Frenkel pairs, nearly all in halides, and a like calculation of neutral oxygen vacancies was 0.8 eV off. All those tests but the oxygen vacancies' had VASP's energies for the supercells, and not our DFT code's. The cells weren't relaxed again in our DFT code, which would usually change the energies only slightly. A capture's relaxation and emission peak are more sensitive to that."}, "notes": ["Charges from +3 to −1 were calculated, in a supercell of 95 atoms whose images lie 10.1 Å apart. There, at one mean-value k-point, away from Γ, VASP relaxed 28 defect structures with PBEsol, and then, with r²SCAN, the best at each charge that the defect held. A relaxation stops, often at its first step in the second functional, once it is predicted to gain under 4 meV more in the first or 8 meV in the second, and that gain is counted. One that runs out of steps may have up to 50 meV left. The size correction (after Kumagai and Oba) uses a static permittivity of 7.0 to 9.0 by axis.", "Where V has a partly filled d or f shell, its levels are less sure, since r²SCAN misplaces such a shell.", "The remaining notes are on the crystal's structure and ground state.", "The gap in r²SCAN is typically 20 to 30% too narrow, by our tests."], "caution": "Some of these results are doubtful; see the notes after them.", "structure": {"cell": {"a": 5.438, "b": 5.718, "c": 6.779, "alpha": 107.44, "beta": 97.22, "gamma": 108.65}, "sites": [["Ca", "2i", 0.3479, 0.6987, 0.2391], ["Mg", "1a", 0, 0, 0], ["H", "2i", 0.0803, 0.1698, 0.6831], ["H", "2i", 0.1457, 0.1231, 0.3974], ["P", "2i", 0.3359, 0.6658, 0.7559], ["O", "2i", 0.0686, 0.9497, 0.2779], ["O", "2i", 0.1063, 0.666, 0.8719], ["O", "2i", 0.2799, 0.3769, 0.6144], ["O", "2i", 0.3655, 0.8425, 0.6244], ["O", "2i", 0.4038, 0.2543, 0.0713]], "relaxed_in": "r²SCAN", "starting_structure": "a measured one from the Crystallography Open Database"}, "values": {"host_band_gap_eV": 7.47, "stable_charges": [3, 2, 1, 0], "transition_levels": [{"charges": "+3/+2", "above_valence_band_eV": 0.64, "below_conduction_band_eV": 6.83}, {"charges": "+2/+1", "above_valence_band_eV": 1.77, "below_conduction_band_eV": 5.7}, {"charges": "+1/0", "above_valence_band_eV": 3.59, "below_conduction_band_eV": 3.89}], "formation_energy_with_fermi_level_at_valence_band_top_eV": {"+3": -4.76, "+2": -4.12, "+1": -2.34, "0": 1.24, "-1": 8.95}, "formation_energy_with_fermi_level_in_mid_gap_eV": 1.24, "growth_for_these_energies": {"favours_the_defect": "most", "chemical_potentials_from_elements_at_0_K_eV": {"V": -4.31, "Mg": -5.02}, "in_equilibrium_with": ["H₂ gas at 1000 K and 1 bar", "solid Ca₅(PO₄)₃(OH) from the Materials Project", "solid V₆O₁₃ from the Materials Project", "solid CaHPO₄ from the Materials Project", "solid Ca(VO)₂(PO₄)₂ from the Materials Project"]}, "unpaired_electrons": {"+3": 0, "+2": 1, "+1": 2, "0": 3}, "capture_of_a_carrier": {"charge_before": 1, "captures": "electron", "zero_phonon_line_eV": 3.89, "relaxation_energy_eV": null, "mean_phonon_energy_meV": null, "huang_rhys_factor": null, "classical_barrier_to_nonradiative_capture_eV": null, "emission_peak_if_radiative_eV": null, "emission_width_at_300_K_eV": null}}, "ground_state": {"method": "r²SCAN", "program": "our DFT code", "energy_above_hull_meV_per_atom": 0, "magnetic_order": "none"}, "notes_on_the_results": {"notes": ["Aligned by the mean electrostatic potential, HSE06's valence-band top lies 0.83 eV below r²SCAN's, and its conduction-band bottom 0.30 eV above r²SCAN's, whose gap is 6.35 eV with the supercell's settings. Unless it is said below, a deep level stays put while those edges move, so its depth changes by that edge's shift.", "The formation energies and levels are from single points in our DFT code with r²SCAN, at the same k-point, on the structures that VASP relaxed: the perfect cell's and the defect's at charges of +3, +2, +1, 0 and −1. The elements' energies are our DFT code's too, as the chemical potentials are. The structures, the spins, the orbitals that decide which states count and the relaxation that follows a capture are VASP's. So are r²SCAN's own gap and band edges above, and the energy by which the perfect crystal traps a carrier, which therefore compares only roughly with the energies here.", "No negative state was found to be stable in the gap (though the crossing (0/−1) lies only 0.23 eV inside the conduction band).", "At a charge of +3, it has 6 O at 1.85 to 1.94 Å, where Mg had 6 O at 2.00 to 2.14 Å. At a charge of +2, with one unpaired electron and 90% of the atoms' spin on one V, it has 6 O at 1.93 to 1.97 Å, where Mg had 6 O at 2.00 to 2.14 Å. At a charge of +1, with two unpaired electrons and 96% of the atoms' spin on one V, it has 6 O at 2.00 to 2.05 Å, where Mg had 6 O at 2.00 to 2.14 Å. At a charge of 0, with three unpaired electrons and 98% of the atoms' spin on one V, it has 6 O at 2.08 to 2.18 Å, where Mg had 6 O at 2.00 to 2.14 Å.", "At a charge of +1 the defect can capture an electron from the conduction-band bottom, which frees 3.89 eV. The energy that the atoms then give to phonons is too sensitive to the small forces that were left on the initial structure, so it isn't given, and nor is what follows from it. Any error in HSE06's gap passes into these energies. Transitions within V's own d or f shells weren't calculated.", "H₂ and O₂ are taken as no richer than at 1000 K and 1 bar, and all else is at 0 K. With the Fermi level less than 2.34 eV above the valence-band top its energy is below zero, so it would form until it had pushed the Fermi level back.", "The size correction reaches 2.2 eV, so the energy at a charge of +3 is less sure. The level (+3/+2) lies inside r²SCAN's own valence band, and would leave the gap if it moved with that edge to HSE06's. By this method, the last hole at a charge of +3 is bound hardly more deeply, if at all, than one that traps itself in the perfect crystal, which gains 1.02 eV with its self-interaction avoided. So it may belong or pass to the host, and that charge may not be stable. Only the nearest neighbours are listed, so longer bonds may be left out. HSE06 often makes so wide a gap too narrow, by a few tenths of an eV or, in the widest, by over 2 eV, so levels may lie further from one edge or both than is given, and one just inside the true gap may be missed. The edges' error also passes into the formation energies of charged states, and of those with a shallow or localised carrier."]}, "run_times": {"this_property": ["Our DFT code, r²SCAN single point (19 atoms, 60 k-points): 15 s on 4 vCPUs (Intel Xeon).", "Our DFT code, HSE06 single point with band energies (19 atoms, 36 k-points, bands at 1 k-point): 45 s on 16 vCPUs (Intel Xeon).", "Our DFT code, r²SCAN single point with band energies (19 atoms, 120 k-points, bands at 4 k-points): 6 s on 16 vCPUs (Intel Xeon).", "Our DFT code, r²SCAN DFPT Γ-point phonons, permittivity and Born charges with their ground state (19 atoms, 60 k-points, further k-points of its own for the field's response): 32 s on 16 vCPUs (AMD EPYC).", "pydefect, finite-size charge corrections, 28 runs: 2 to 4 s each on 4 vCPUs, summing to 71 s.", "Our DFT code, r²SCAN single point, 6 runs (95 atoms, 1 k-point): from 17 s to 2.2 min (spin-polarised, charged cell) on 4 vCPUs (Intel Xeon), summing to 9.4 min.", "Its runs, timed or not, include those on the perfect crystal, and any on an element, but not those behind its hull of competing phases."]}}